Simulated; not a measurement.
{"formula": "SrY2O4", "space_group": "Pnma", "property": "point defect", "of": {"defect": "interstitial O"}, "method": {"name": "r²SCAN supercell at one k-point, searched from several starting structures in PBEsol, corrected for its size, and set against HSE06's band edges", "program": "VASP 6.6.1, with our DFT code for the band edges and the permittivity, and pydefect 0.10.1 for the correction"}, "notes": ["Charges from 0 to −2 were calculated, in a supercell of 84 atoms whose images lie 10.1 Å apart. There, at one mean-value k-point, away from Γ, VASP relaxed 30 defect structures with PBEsol, and then, with r²SCAN, the best at each charge that the defect held. A relaxation stops, often at its first step in the second functional, once it is predicted to gain under 4 meV more in the first or 8 meV in the second, and that gain is counted. One that runs out of steps may have up to 50 meV left. The size correction (after Kumagai and Oba) uses a static permittivity of 17 to 22 by axis.", "Each charge's spin was chosen at a k-point that splits degenerate levels, and in PBEsol unless another came close there, so a higher one may be the true one. Only its likeliest places were calculated, so a lower one may have been missed. Only the nearest neighbours are listed, so longer bonds may be left out.", "The remaining notes are on the crystal's structure and ground state.", "The gap in r²SCAN is typically 20 to 30% too narrow, by our tests."], "caution": "Some of these results are doubtful; see the notes after them.", "values": {"stable_charges": null, "transition_levels": null, "formation_energy_with_fermi_level_at_valence_band_top_eV": null, "formation_energy_with_fermi_level_in_mid_gap_eV": null}, "structure": {"cell": {"a": 10.072, "b": 3.409, "c": 11.92}, "sites": [["Sr", "4c", 0.2472, 0.25, 0.1496], ["Y", "4c", 0.0769, 0.25, 0.3879], ["Y", "4c", 0.0771, 0.25, 0.8895], ["O", "4c", 0.075, 0.25, 0.5773], ["O", "4c", 0.2886, 0.25, 0.8249], ["O", "4c", 0.3742, 0.25, 0.5199], ["O", "4c", 0.4853, 0.25, 0.2839]], "relaxed_in": "r²SCAN", "starting_structure": "a measured one from the Crystallography Open Database"}, "ground_state": {"method": "r²SCAN", "program": "our DFT code", "energy_above_hull_meV_per_atom": 0, "magnetic_order": "none"}, "notes_on_the_results": {"notes": ["The band edges are HSE06's, by our DFT code, 5.3 eV apart. Aligned by the mean electrostatic potential, HSE06's valence-band top lies 0.75 eV below r²SCAN's, and its conduction-band bottom 0.27 eV above r²SCAN's, whose gap is 4.29 eV with the supercell's settings. Unless it is said below, a deep level stays put while those edges move, so its depth changes by that edge's shift.", "The defect's levels aren't settled, since at a charge of 0 a run didn't finish or didn't settle.", "The study goes on without counting those runs of the defect, so none of the numbers below is settled. As the Fermi level rises through the gap, the defect's charge goes from 0 to −1, then −2. (0/−1) lies 2.31 eV above the valence-band top and 3.00 eV below the conduction-band bottom. (−1/−2) lies 2.65 eV above the valence-band top and 2.66 eV below the conduction-band bottom.", "At a charge of −2, it has 3 Y at 2.39 Å, 2 Sr at 2.40 Å and 4 O at 2.47 to 2.81 Å, and one O atom has moved 1.4 Å away from it. At a charge of −1, with one unpaired electron and 87% of the atoms' spin on two O, it has 1 O at 2.03 Å, 3 Y at 2.21 to 2.26 Å and 1 Sr at 2.39 Å. At a charge of 0, it has 1 O at 1.51 Å.", "Formation energy, not settled: 1.34 eV with the Fermi level in mid-gap (1.69 eV at the valence-band top and −3.97 eV at the conduction-band bottom), under the conditions of growth that favour the defect most, with a chemical potential, counted from the element at 0 K, of −1.10 eV for O, in equilibrium with O₂ gas at 1000 K and 1 bar. Under the conditions that favour it least, it costs 4.93 eV more. Where the energy is below zero, the defect would form until it had moved the Fermi level.", "At a charge of −1 the defect can capture an electron from the conduction-band bottom, which frees 2.66 eV. Its luminescence isn't settled, since its levels aren't, so these numbers are only for information. The atoms then move, by 5.4 amu^½ Å in mass-weighted distance, and give 1.55 eV to phonons, so the emission peaks at 1.11 eV. Of that relaxation, 0.39 eV is the correction for the cell's size, mostly for the ions' polarisation beyond it. The motion and its forces are only those within the cell. By the forces that set off that motion, the phonons' mean energy is 76 meV, and so the Huang–Rhys factor is 20. That makes the band 0.81 eV wide at half its height in the cold, and 0.85 eV at 300 K. The two states' parabolas cross 0.20 eV up, which is the classical barrier to capture without light. Any error in HSE06's gap passes into these energies.", "At a charge of 0 at least one starting structure didn't settle, or rearranged the whole cell, and is left out. No run was made at a positive charge, since the search stops where PBEsol shows no level of the defect's own for more holes, so such a state isn't ruled out."], "on_the_method": {"known_error": "This sort of defect wasn't checked systematically, but donors' levels deeper than 0.1 eV were 0.4 eV from measured ones on average, and anion vacancies' 0.6 eV; formation energies were 0.5 eV off for Schottky and Frenkel pairs, nearly all in halides, and a like calculation of neutral oxygen vacancies was 0.8 eV off."}}, "run_times": {"this_property": ["Our DFT code, r²SCAN single point (28 atoms, 24 k-points): 5 s on 16 vCPUs (AMD EPYC).", "Our DFT code, HSE06 single point with band energies (28 atoms, 12 k-points, bands at 5 k-points): 2.6 min on 16 vCPUs (AMD EPYC).", "Our DFT code, r²SCAN single point with band energies (28 atoms, 48 k-points, bands at 4 k-points): 25 s on 4 vCPUs (Intel Xeon 6975P-C).", "Our DFT code, r²SCAN DFPT Γ-point phonons, permittivity and Born charges with their ground state (28 atoms, 24 k-points, further k-points of its own for the field's response): 80 s on 16 vCPUs (AMD EPYC).", "pydefect, finite-size charge corrections, 19 runs: 2 to 3 s each on 4 vCPUs, summing to 43 s.", "Its runs, timed or not, include those on the perfect crystal, and any on an element, but not those behind its hull of competing phases."]}}